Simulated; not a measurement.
{"fragment": "CH3CHI", "formula": "C2H4I", "covered_by": "acac*, 4 in the cell, or 2.5 a nm²", "abbreviations": {"acac": "acetylacetonate, C5H7O2"}, "face": "Ru(0001)", "about": "Part of a network of reactions for the thermal atomic layer deposition of Ru on itself. The slab was cut from the crystal at rev-vdW-DF2's lattice (a = 2.711, c = 4.276 Å), and is 6.4 Å thick, with its lowest 50% of atoms held. In rev-vdW-DF2's tests of this slab with Cl, CO and an adatom, a finer k-mesh than the energies' moved an energy of adsorption by up to 0.01 eV (0.5%), a wider cell (where the site was the same) by 0.01 eV (0.6%), and more held layers by 0.07 eV (3.3%), where the percentages are of those energies' mean size.", "method": "Plane-wave PAW DFT in our DFT code. rev-vdW-DF2 made the structures and vibrations, from starts that learned potentials proposed, and r²SCAN+rVV10, optB88-vdW and RPBE are single points on those structures. optB88-vdW is close kin to rev-vdW-DF2, so their agreement shows little. RPBE has no dispersion, so it binds large fragments too weakly, to the slab and to each other. A star marks what is adsorbed. Energies are electronic, with no zero-point energy unless they say so. PET-MAD ran with D3 dispersion. The slab is Ru100, with its lowest 50 atoms held, in a cell of 1.59 nm² by 25 Å, with a dipole correction. Its k-mesh is 2×2 shifted for structures and 3×3 shifted for energies, which are extrapolated from a Gaussian smearing of 0.2 eV. Each energy had a search for lower electronic states. rev-vdW-DF2's also tested for a magnet, and the other methods have spin only where it found one. In a bond or a structure the slab's atoms are marked (s) and the layer's (l), and z is from the slab's highest atom under the layer alone. Atoms count as bonded within 1.22 times the sum of their covalent radii plus 0.1 Å, and hollows of different stacking aren't told apart. Wavenumbers are with the slab held still, so by the reduced mass the stretch of a bond to one of its atoms is too low, by up to about half where that atom is much the lighter. The layer is held still too, so the stretch of a heavy atom's bond to one of its light atoms can be several times too low. The layer's copies are spectators, and whatever the equation names is added to them. Every structure has that same count, which stay whole on the slab but are arranged anew, and its energy is taken against the layer alone, as its own search arranged it, which needn't be the lowest way. What is added can squeeze the spectators into the rest of a small cell, which can cost more than on a wide face at this coverage. Only a metal atom that is added, bare or in a complex, may bond to spectators, and not if one of its ligands is their like. Any other bond to one counts as another species, and so as another step. Whether such a layer would form, or last at a process's temperature, isn't tested here.", "the_layer_alone_in_rev-vdW-DF2": {"copies_by_their_bonds": {"C to 1 Ru (×2); O to 1 Ru (×2)": 2, "C to 1 Ru (×3); O to 1 Ru; O to 2 Ru": 1, "C to 1 Ru; H to 1 Ru (×2); O to 1 Ru (×2)": 1}}, "known_errors": ["Against 9 binding energies of H, O and small molecules on Ru, Rh and Ir, derived from measurements, the mean absolute error was 0.33 eV (29% of the mean size) in rev-vdW-DF2, 0.49 (43%) in r²SCAN+rVV10, 0.33 (29%) in optB88-vdW and 0.29 (25%) in RPBE. In rev-vdW-DF2, all of them were too strong. RPBE's error is mostly that of NH₃ and two alkanes, which it binds too weakly or not at all. In rev-vdW-DF2, 7 differences between them of over 0.2 eV (0.61 on average) were 25% off, and 100% had the right sign. So rev-vdW-DF2 missed our pass mark (0.2 eV and 25%, with differences under 50% off and 85% right in sign). Trends between faces are barely tested. No measured case had a halogen, a precursor or a large ligand, or was on Mo or a compound.", "That check is of clean faces. Among spectators only two values were checked, water's binding among O on Ru and CO's barrier to burning among O on Rh (with 0.44 of a layer, against the measured 0.5), and the mean absolute error was 0.18 eV (20% of the mean size) in rev-vdW-DF2, 0.33 (37%) in r²SCAN+rVV10, 0.18 (21%) in optB88-vdW and 0.27 (30%) in RPBE. These are too few for a pass.", "A lower arrangement may exist. A fragment that is no step's reactant has seldom had such a start.", "Of 161 random states and tops on covered faces, a search twice as long from another seed found one lower by over 0.1 eV for 29 (18%), by 1.12 eV at most, and only a higher one for 25. It found one for 1 of the 2 that had none.", "In 14 random cases with no spin in the narrower cells, VASP's r²SCAN+rVV10 gave the saddles' heights over their two ends within 0.008 eV of this program's on average (1.0% of their mean size), and 0.04 eV at worst."], "search": "The learned potential PET-MAD relaxed 73 starts, and then 32 changes to the lowest. Some were set aside, as it broke up (24 starts); it bonded to a spectator (1 start). Another learned potential relaxed the lowest again. DFT relaxed 4 of the proposed structures.", "reaction": "2 CH4(g) + HI(g) → CH3CHI* + 2.5 H2(g)", "its_energy_eV": {"covered": {"rev-vdW-DF2": 1.2, "r²SCAN+rVV10": 1.25, "optB88-vdW": 1.09, "RPBE": 2.8, "range": "1.71 eV, 108% of their mean size (0.16 eV without RPBE)", "signs": "agree"}}, "in_rev-vdW-DF2": {"bonded": "C to 1 Ru; I to 2 Ru", "bonds_to_the_slab_Å": {"C5–Ru(s)": [2.05], "I7–Ru(s)": [2.73, 2.78]}, "own_bonds_Å": {"C1–H2": 1.1, "C1–H3": 1.11, "C1–H4": 1.11, "C1–C5": 1.5, "C5–H6": 1.09, "C5–I7": 2.32}, "bader_charge_e": -0.19, "bader_charges_e": {"C1": 0.02, "H2": 0.01, "H3": -0.02, "H4": -0.0, "C5": -0.27, "H6": 0.02, "I7": 0.06}, "work_function_eV": {"the_layer_alone": 3.63, "with_it": 3.45}, "wavenumbers_cm-1": "66 90 108 137 193 249 323 348 456 868 930 993 1069 1207 1334 1385 1408 2848 2909 2975 3127", "to_the_nearest_spectators_Å": ["H6–H(l) 1.75", "H2–C(l) 2.46", "I7–H(l) 2.94"], "structure_Å": "C1 0.00 0.00 2.76; H2 -0.97 -0.52 2.69; H3 0.27 0.10 3.83; H4 -0.15 1.01 2.34; C5 0.98 -0.81 1.96; H6 1.19 -1.75 2.47; I7 3.03 0.22 2.27; Ru(s) 1.05 -0.95 -0.08; Ru(s) 2.45 1.36 -0.14; Ru(s) 3.78 -0.95 -0.13; H(l) 2.65 -2.71 2.67; C(l) -3.41 -0.23 2.69; H(l) 1.35 2.46 3.17"}, "notes": ["So that value says nothing of the layer's effect, and isn't given."], "run_times": ["a search for a fragment's layers with the learned potential PET-MAD (226 atoms): 8,138 s on 16 vCPUs (AMD EPYC).", "anneals by molecular dynamics, and relaxations with a learned potential, and not DFT (156 atoms): 108 s on one shared H100.", "relaxations with a learned potential, and not DFT, 2 runs (156 to 163 atoms): 3 s each on one shared H100.", "rev-vdW-DF2 relaxation of a slab in our DFT code, 8 runs (156 to 163 atoms): 301 to 1,219 s each on 16 vCPUs (AMD EPYC, Intel Xeon).", "a run of our DFT code that needed more memory (156 atoms): 382 s on 16 vCPUs (AMD EPYC).", "rev-vdW-DF2 single point on a slab in our DFT code, with a search for lower electronic states (156 atoms): 546 s on 32 vCPUs (AMD EPYC).", "a search for a fragment's poses with the learned potential PET-MAD (107 atoms): 808 s on 16 vCPUs (AMD EPYC).", "a search for a fragment's poses among spectators with the learned potential PET-MAD (163 atoms): 907 s on 16 vCPUs (AMD EPYC).", "rev-vdW-DF2 single point on a slab in our DFT code, with a search for lower electronic states, 3 runs (156 to 163 atoms): 96 to 1,361 s each on 16 vCPUs (AMD EPYC, Intel Xeon).", "r²SCAN+rVV10 single point on a slab in our DFT code, with a search for lower electronic states, 2 runs (156 to 163 atoms): 575 to 643 s each on 16 vCPUs (AMD EPYC, Intel Xeon).", "optB88-vdW single point on a slab in our DFT code, with a search for lower electronic states, 2 runs (156 to 163 atoms): 174 to 291 s each on 16 vCPUs (AMD EPYC, Intel Xeon).", "RPBE single point on a slab in our DFT code, with a search for lower electronic states, 2 runs (156 to 163 atoms): 143 to 152 s each on 16 vCPUs (AMD EPYC, Intel Xeon).", "rev-vdW-DF2 force constants of an adsorbate by finite differences in our DFT code, 2 runs (163 atoms): 888 to 1,428 s each on 16 vCPUs (Intel Xeon)."]}